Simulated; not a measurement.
{"formula": "C13H11BF2N2O", "space_group": "P-1", "property": "orbital make-up of the electronic states", "method": {"name": "r²SCAN+rVV10, with Löwdin's projections of the states", "program": "our DFT code", "known_error": "In our tests on 61 crystals, our DFT code and VASP agreed within 0.05 eV on a centre and 1 point on a share nine times in ten, but another choice of orbitals often changes a share by 10 to 60% of itself, and typically moves a centre by 0.1 eV, or by 0.3 for an early metal's d and 0.7 for a metal's p."}, "notes": ["Our DFT code projects the states on free atoms' orbitals, made orthogonal by Löwdin's method, and our own script averages over energy, so counts and shares are approximate.", "A shell's centre is the mean energy of the middle 80% of its filled states, over all its element's atoms, and its marks are the means around their 10% and 90% points. Its count includes its share of the bonds, so a formally empty shell has one too.", "What a shell has below the lowest energy that is counted, as in the 2s bands of N, O and F, is left out, so its count can be short.", "Energies are from the valence-band top, and states are counted down to −12 eV. A shell may have gaps between its marks, so its centre is a mean and needn't be a level. Weight in a distant band can pull a mark far out, and the centre too.", "The shares of the highest filled and the lowest empty state are means over any states that are degenerate with them. Those within 0.3 eV can differ, since a flatter band nearby can outweigh that state.", "The rest of the states lies in shells that aren't named, such as most elements' outer s, or in no orbital, as between the atoms.", "The remaining notes are on the crystal's structure and ground state.", "In a crystal of molecules, the gap in r²SCAN+rVV10 was typically 35 to 45% narrower than by G₀W₀ in our tests."], "values": {"filled_shells": {"C 2p": {"electrons_per_atom": 2.8, "centre_eV": -5.14, "lower_mark_eV": -9.8, "upper_mark_eV": -1.3}, "H 1s": {"electrons_per_atom": 0.7, "centre_eV": -5.66, "lower_mark_eV": -9.8, "upper_mark_eV": -3.2}, "B 2p": {"electrons_per_atom": 1.0, "centre_eV": -6.84, "lower_mark_eV": -9.6, "upper_mark_eV": -3.9}, "O 2p": {"electrons_per_atom": 4.6, "centre_eV": -4.81, "lower_mark_eV": -9.3, "upper_mark_eV": -1.8}, "N 2p": {"electrons_per_atom": 3.5, "centre_eV": -4.15, "lower_mark_eV": -9.5, "upper_mark_eV": -0.6}, "F 2p": {"electrons_per_atom": 5.5, "centre_eV": -4.65, "lower_mark_eV": -7.3, "upper_mark_eV": -3.1}}, "shares_within_0.3_eV_of_the_valence_band_top_percent": {"C 2p": 56, "N 2p": 27, "O 2p": 8, "F 2p": 3, "H 1s": 2, "B 2p": 1, "the rest": 2}, "shares_within_0.3_eV_of_the_conduction_band_bottom_percent": {"C 2p": 85, "O 2p": 5, "N 2p": 5, "H 1s": 1, "the rest": 3}, "shares_of_the_highest_filled_state_percent": {"C 2p": 56, "N 2p": 31, "O 2p": 6, "F 2p": 3, "H 1s": 2, "B 2p": 1, "the rest": 2}, "shares_of_the_lowest_empty_state_percent": {"C 2p": 88, "O 2p": 7, "N 2p": 1, "the rest": 3}}, "structure": {"cell": {"a": 8.6, "b": 8.523, "c": 9.126, "alpha": 64.11, "beta": 89.04, "gamma": 72.31}, "sites": [["C", "2i", 0.0425, 0.2646, 0.0526], ["C", "2i", 0.0963, 0.2912, 0.4354], ["C", "2i", 0.1544, 0.2757, 0.2908], ["C", "2i", 0.1523, 0.0789, 0.0717], ["C", "2i", 0.153, 0.9153, 0.2051], ["C", "2i", 0.182, 0.293, 0.5607], ["C", "2i", 0.2576, 0.7495, 0.2159], ["C", "2i", 0.3113, 0.2674, 0.2427], ["C", "2i", 0.3477, 0.2768, 0.5804], ["C", "2i", 0.3452, 0.9228, 0.9643], ["C", "2i", 0.357, 0.7524, 0.0934], ["C", "2i", 0.4476, 0.2593, 0.327], ["C", "2i", 0.4661, 0.2607, 0.4785], ["H", "2i", 0.0822, 0.7068, 0], ["H", "2i", 0.0748, 0.9185, 0.2987], ["H", "2i", 0.0903, 0.3698, 0.9653], ["H", "2i", 0.1125, 0.303, 0.6583], ["H", "2i", 0.2617, 0.6201, 0.3193], ["H", "2i", 0.3269, 0.2658, 0.125], ["H", "2i", 0.3868, 0.278, 0.6925], ["H", "2i", 0.4194, 0.9328, 0.8651], ["H", "2i", 0.4426, 0.6264, 0.0986], ["H", "2i", 0.4115, 0.7506, 0.4807], ["H", "2i", 0.442, 0.75, 0.7323], ["B", "2i", 0.1237, 0.7138, 0.7043], ["O", "2i", 0.0605, 0.6949, 0.5631], ["N", "2i", 0.0295, 0.2758, 0.2062], ["N", "2i", 0.2463, 0.0835, 0.9531], ["F", "2i", 0.1661, 0.8734, 0.6478], ["F", "2i", 0.2593, 0.5613, 0.7999]], "relaxed_in": "r²SCAN+rVV10", "starting_structure": "a measured one from the Crystallography Open Database"}, "ground_state": {"method": "r²SCAN+rVV10", "program": "our DFT code", "energy_above_hull_meV_per_atom": 226, "magnetic_order": "none"}, "notes_on_the_results": {"notes": ["The remaining notes are on the crystal's structure and ground state.", "Its volume ends 7% smaller and its cell's b ends 6% shorter than in the measured structure from which it began. The calculation leaves out thermal and zero-point expansion."]}, "run_times": {"this_property": ["Our DFT code, r²SCAN+rVV10 single point with density of states (60 atoms, 36 k-points, 392-point k-mesh for the density of states): 2.0 min on 16 vCPUs (AMD EPYC)."]}}